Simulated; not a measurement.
{"formula": "Zr6Fe0.75Pt0.25Sb2", "space_group": "P-62m", "property": "random alloy", "of": {"alloy": "Zr6Fe1-xPtxSb2", "x": 0.25}, "method": {"name": "r²SCAN on a special quasirandom cell of 108 atoms, at 0 K and without the entropy of mixing", "program": "The DFT code, and icet 4.0 for the arrangement", "known_error": "We have no test on such alloys, and in our tests on eight alloys of two metals, the mixing energy missed the measured or fitted one by 17 meV per atom on average, and by 48 in Cu–Au."}, "notes": ["In our tests two codes' mixing energies differed by up to 1.3 meV per atom, which here would be 0.06 eV in the interaction parameter.", "In our tests on metals, r²SCAN made strong magnets' moments 14% too large on average, and gave moments to many that have no magnetic order, which can also shift a mixing energy.", "Without a U, r²SCAN's gap in a compound with moments on an open d shell can be several times too narrow, or missing.", "The cell holds only 3 Pt atoms, so it is a rough stand-in for a random alloy.", "The distances are means over each shared site's 6 nearest atoms.", "r²SCAN puts the magnetic metals Cr, Fe and Co too low in energy beside many of their compounds, so one that has been made can seem unstable, most of all where that element is among its competing phases. In our tests, the formation energies of CoSb, Co₂P, Zr₂Co, HfCo₂, FeGe, FeSi and Cr₃Si lay about 0.1 to 0.2 eV per atom above measured ones, but those of Pt's alloys with Cr or Fe (CrPt₃, FePt, FePt₃ and Fe₃Pt) lay about as far below."], "values": {"mixing_energy_meV_per_atom": 2.1, "interaction_parameter_eV_per_shared_site": 0.101, "formation_energy_eV_per_atom": -0.612, "net_spin_moment_μB_per_atom": null, "mean_sizes_of_spin_moments_in_atomic_spheres_μB": {"Fe": 1.7}, "density_g_per_cm3": 7.53, "volume_Å3_per_atom": 21.59, "volume_above_vegards_law_percent": -0.2, "mean_nearest_neighbour_distances_Å": {"Zr–Fe": 2.61, "Zr–Pt": 2.72}}, "structure": {"cell": {"a": 7.8, "c": 3.687}, "sites": [["Zr", "3f", 0.4034, 0, 0], ["Zr", "3g", 0.7579, 0, 0.5], [{"Fe": 0.75, "Pt": 0.25}, "1a", 0, 0, 0], ["Sb", "2d", "1/3", "2/3", 0.5]], "relaxed_in": "r²SCAN", "starting_structure": "one between the relaxed Zr6FeSb2 and Zr6PtSb2, both begun in the structure of Zr6FeSb2, which is a calculated one from the Materials Project"}, "ground_state": {"method": "r²SCAN", "program": "dft", "energy_above_hull_meV_per_atom": 2}, "notes_on_the_results": {"notes": ["The mixing energy takes the end members on the cell's own k-points, and would be 1.9 meV per atom with them on their usual meshes. In our tests on small cells of metals, the k-points left errors of up to 4 meV per atom in the mixing energy.", "The cell's spins were started in the antiferromagnetic order that was found for Zr6FeSb2. No other start was tried, so a lower state may exist, and a real alloy's spins may be disordered. The mixing energy is taken from each end member's own lowest state, which for Zr6PtSb2 has no moments.", "Of its spins, 1 of the 9 on Fe ended reversed.", "The cell's net moment of 0.04 μB per atom doesn't count as a value, since it depends on how this one arrangement shares the atoms between the two directions of spin.", "The structure is the supercell's average, in Zr6FeSb2's symmetry, and the atoms lie up to 0.14 Å from its sites. A learned potential took the relaxation's first steps, and DFT finished it.", "The formation energy is relative to ω-Zr (lower in r²SCAN than its usual form), ferromagnetic bcc Fe, fcc Pt and rhombohedral Sb."]}, "run_times": {"this_property": ["r²SCAN single point, 12 runs (9 atoms): from 11 s (275 k-points, light settings) to 64 s (624 k-points, spin-polarised) on 4 vCPUs (AMD EPYC), summing to 6.5 min.", "r²SCAN single point, 11 runs (spin-polarised): from 19 s (18 atoms, 5×5×5 k-mesh, light settings) to 2.4 min (36 atoms, 156 k-points) on 16 vCPUs (AMD EPYC), summing to 11 min.", "r²SCAN relaxation (9 atoms, 250 k-points, spin-polarised, 6 steps): 20 s on 16 vCPUs (AMD EPYC).", "r²SCAN single point with band energies (18 atoms, 312 k-points, bands at 128 k-points, spin-polarised): 2.0 min on 16 vCPUs (AMD EPYC).", "r²SCAN single point with density of states (18 atoms, 64 k-points, 512-point k-mesh for the density of states, spin-polarised): 40 s on 16 vCPUs (AMD EPYC).", "r²SCAN+SOC single point with density of states (18 atoms, 64 k-points, 512-point k-mesh for the density of states): 12 min on 16 vCPUs (AMD EPYC).", "The learned potential PET-MAD, first guess at the structure, which DFT may not use (9 atoms): 11 s on 4 vCPUs (Intel Xeon).", "r²SCAN single point, 5 runs (9 atoms): from 9 s (275 k-points, light settings) to 19 s (637 k-points) on 4 vCPUs (AMD EPYC), summing to 75 s.", "r²SCAN single point (108 atoms, 48 k-points, spin-polarised): 14 min on 32 vCPUs (Intel Xeon).", "r²SCAN single point, 2 runs: 20 s (9 atoms, 576 k-points) and 52 s (18 atoms, 288 k-points, spin-polarised) on 16 vCPUs (AMD EPYC).", "r²SCAN relaxation (9 atoms, 250 k-points, 6 steps): 25 s on 4 vCPUs (AMD EPYC).", "r²SCAN relaxation (108 atoms, 3×3×3 k-mesh, spin-polarised, 6 steps): 24 min on 32 vCPUs (AMD EPYC).", "r²SCAN single point with band energies (9 atoms, 275 k-points, bands at 132 k-points): 14 s on 16 vCPUs (AMD EPYC).", "The learned potential PET-OMat, relaxations of the shaken end members, with the choice of their supercell (108 atoms): 35 s on 4 vCPUs (Intel Xeon).", "icet and the learned potential PET-OMat, search for a special quasirandom structure, and its relaxation to start DFT from (108 atoms): 45 s on 4 vCPUs (Intel Xeon).", "Together these used 28 vCPU-hours.", "Of these, the runs added for a random alloy's supercell (methods run: r²SCAN, a learned potential) used 25 vCPU-hours.", "A calculation may also rest on runs that weren't added for it.", "Its runs, timed or not, include those on its pure end members."]}}